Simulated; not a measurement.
{"formula": "AgCoSe2", "space_group": "R3m", "property": "spin–orbit splittings at the band edges", "method": {"name": "r²SCAN with spin–orbit coupling", "program": "dft", "known_error": "In our tests on 11 semiconductors with no atom heavier than tellurium, r²SCAN's split-off energies were typically 5% under the measured ones (in Carrier and Wei, arXiv:cond-mat/0403409), while its gaps are usually too narrow, and its spin splittings have had only one test against measurement (Sakano et al., arXiv:1205.3005)."}, "notes": ["The bands, and so the gap, were made self-consistent with spin–orbit coupling, with no atom moved.", "Coordinates of k are in the reciprocal axes of the conventional cell.", "The remaining notes are on the crystal's structure and ground state.", "r²SCAN puts Cu's and Ag's filled d levels too high, so such a compound's gap is typically 0.6 to 1.1 eV too narrow, and can close."], "caution": "Some of these results are doubtful; see the notes after them.", "structure": {"cell": {"a": 3.56, "c": 20.753}, "sites": [["Ag", "3a", 0, 0, 0], ["Co", "3a", 0, 0, 0.1534], ["Se", "3a", 0, 0, 0.426], ["Se", "3a", 0, 0, 0.8777]], "relaxed_in": "r²SCAN", "starting_structure": "a calculated one from the Alexandria database"}, "values": {"r²SCAN_gap_without_the_coupling_eV": 0.24, "r²SCAN_gap_with_the_coupling_eV": 0.08, "valence_top_at": "Γ", "conduction_bottom_at": "near k = (0.3, 0, 0.88)", "valence_spin_splitting_meV": 0, "valence_spin_splitting_coefficient_α_eV_Å": 0.05, "conduction_spin_splitting_meV": 3}, "ground_state": {"method": "r²SCAN", "program": "dft", "energy_above_hull_meV_per_atom": 36, "magnetic_order": "none"}, "notes_on_the_results": {"notes": ["r²SCAN's gap with the coupling, 0.08 eV, is well under HSE06's with spin–orbit coupling, 0.57, which can make the spin splittings many times too large.", "Without the coupling, neither edge is a threefold level that lies clear of the other bands, so no split-off energy is given.", "Spins at the valence edge: the band's two branches lie within 1 meV of each other. Near Γ they part by 2αk, with a linear coefficient α of 0.05 eV Å along [0 0 1] and next to nothing across it. The two branches carry next to no spin.", "Spins at the conduction edge: the band's two branches lie 3.2 meV apart. The edge is a valley away from the k-points at which time reversal makes them meet, so it has no linear coefficient."]}, "run_times": {"this_property": ["r²SCAN+SOC single point with band energies (4 atoms, 242 k-points, with a search for the band edges over many further k-points): 13 s on 16 vCPUs (Intel Xeon)."]}}